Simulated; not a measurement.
{"formula": "Na4NiPoO6", "space_group": "P-1", "property": "magnetic ground state among collinear orders", "method": {"name": "r²SCAN+U (U = 2.4 eV on Ni)", "program": "dft", "known_error": "On oxides and halides with a U in our tests, it told rightly whether a magnet has a net moment or is an antiferromagnet in 158 of 184, missed measured ordered moments by 0.3 μB on average, and gave an order to 10 of 11 that really have none."}, "notes": ["The moments are spins alone, and a site's is that within a sphere whose radius is about 0.4 of its atom's shortest bond.", "A label such as O1 counts that element's sites, in the structure's order.", "The values with spin–orbit coupling rest on a further run, with no atom moved and the spins started along c. All the others leave it out.", "Nearly all the compounds of Po from which the hull is built are copies of like elements' compounds, so a missing competing phase is likelier than usual.", "In our tests on oxides of divalent Mn or Ni, the gap in r²SCAN with a U was mostly too narrow, by up to 1.8 eV."], "caution": "Some of these results are doubtful; see the notes after them.", "structure": {"cell": {"a": 5.485, "b": 5.703, "c": 9.682, "alpha": 73.42, "beta": 89.85, "gamma": 80.9}, "sites": [["Na", "1a", 0, 0, 0], ["Na", "1f", 0.5, 0, 0.5], ["Na", "2i", 0.0077, 0.9951, 0.6564], ["Na", "2i", 0.2481, 0.4965, 0.9189], ["Na", "2i", 0.4783, 0.9946, 0.832], ["Ni", "2i", 0.2499, 0.4977, 0.5818], ["Po", "2i", 0.2516, 0.5057, 0.2547], ["O", "2i", 0.0971, 0.2826, 0.7674], ["O", "2i", 0.1191, 0.2999, 0.4504], ["O", "2i", 0.1482, 0.2751, 0.1504], ["O", "2i", 0.3578, 0.7335, 0.0708], ["O", "2i", 0.3831, 0.7026, 0.3844], ["O", "2i", 0.399, 0.7069, 0.6975]], "relaxed_in": "r²SCAN+U (U = 2.4 eV on Ni)", "starting_structure": "a guess, made by putting other elements into another crystal's structure, with its cell estimated from like compounds, by learned potentials and a fit to DFT's volumes"}, "values": {"magnetic_order": "ferromagnetic", "kind_of_order_is_decided_in_this_method": false, "net_moment_μB_per_formula_unit": 2.0, "magnetisation_T": 0.16, "site_moments_μB": {"Ni": 1.7, "O1": 0.04, "O2": 0.08, "O5": 0.09, "O6": 0.04}, "with_spin_orbit": {"sizes_of_spin_moments_μB": {"Ni": 1.7}, "net_spin_moment_μB_per_formula_unit": 2.0}, "without_it_on_the_same_k_points": {"sizes_of_spin_moments_μB": {"Ni": 1.7}, "net_spin_moment_μB_per_formula_unit": 2.0}, "list_of_orders": [{"order": "spins opposed in none of the Ni–Ni pairs at 3.16 Å, all at 5.70 Å and all at 8.55 Å", "energy_meV_per_magnetic_atom": -0.1}, {"order": "spins opposed in none of the Ni–Ni pairs at 3.16 Å, all at 5.70 Å and none at 8.55 Å", "energy_meV_per_magnetic_atom": -0.1}, {"order": "spins opposed in none of the Ni–Ni pairs at 3.16 Å, none at 5.70 Å and all at 8.55 Å", "energy_meV_per_magnetic_atom": 0.0}, {"order": "parallel spins", "energy_meV_per_magnetic_atom": 0}, {"order": "spins opposed in all of the Ni–Ni pairs at 3.16 Å, none at 5.70 Å and all at 8.55 Å", "energy_meV_per_magnetic_atom": 4.5}]}, "ground_state": {"method": "r²SCAN+U", "program": "dft", "energy_above_hull_meV_per_atom": 0}, "notes_on_the_results": {"notes": ["By their coarse meshes of k-points, the list's energies can be several meV off.", "The magnetic order is undecided, since the lowest states are too close to rank with confidence. One of them has opposed spins and no net moment, and the values are for another.", "No state is clearly lower than this one, of those found from 17 collinear starts. The list's distances and energies, per Ni, are from rougher runs with fewer k-points, on the structure relaxed from parallel spins. With the full k-points, and relaxed only where that promised a gain, the best other state lies 0.1 meV per Ni lower. That is so slight that parallel spins are shown by convention. The gap depends on the order: in r²SCAN+U and on the same k-points, another state, with opposed spins and no net moment, has a gap that is 0.08 eV wider. The list leaves out further states, from +1.9 up."]}}